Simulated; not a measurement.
{"material": "amorphous Ta₀.₇Zn₀.₃O₁.₄₉N₀.₃₇ on GaN", "family": "amorphous insulators on GaN and silicon carbide", "design": {"channel": "GaN", "host": "Ta", "guest": "Zn", "share": 0.3, "nitrogen": 0.2}, "what": "one cell of amorphous Ta₀.₇Zn₀.₃O₁.₄₉N₀.₃₇", "formula": "Ta26Zn11N14O55", "method": "Quenched from the melt with the learned potential PET-MAD, which also gave the vibrations, and relaxed with its cell in r²SCAN (our DFT code). The gap with vibrations is from one snapshot, so its difference from the gap at rest is noisy. A gap is at Γ. It passes over one filled level for every 20 anions, and up to as many empty ones that are spread over fewer than ten atoms. The optical permittivity is from r²SCAN in VASP.", "check_against_measurements": {"summary": "Barriers for holes were compared with 18 photoemission values from three groups, mostly of simple oxides on GaN. A change of insulator within one group's values was 0.63 eV off, against 1.03 eV for predicting no change, but among the metal oxides alone it was hardly better than predicting no change. Barriers for electrons failed the same check (1.6 eV off, no better than no change), and oxynitrides, the interface's own dipole and the other properties are unchecked.", "properties": {"barrier for holes": {"bar": "missed, with an error in a change of 0.63 eV, where 0.5 was allowed and predicting no change gives 1.03", "least_change_taken_as_resolved": "0.65 eV"}}, "failed": {"barrier for electrons": "an error in a change of 1.63 eV, against a bar of 0.50 and 1.60 for predicting no change"}}, "known_limit": "Against 12 measured cases on GaN and SiC, ten of this method's conduction edges were within about 0.8 eV, as often high as low. MgO's was about 3 eV too low, and that of an oxide of Al and Ti 1.5 eV too high. So a change in the barrier for electrons between insulators was no better than predicting none.", "caveats": ["By our own rule, a cell is partly crystallised if its cations' strongest Bragg peak is over half a perfect crystal's. Glassy ones have 0.15 to 0.4 of it, and some lie between.", "The hybrid's gaps of these glasses can miss those of real films by about 2 eV either way. Silica's is 9.9 eV against a measured 8.9 (Afanas'ev and Stesmans, 2000), and MgO's barriers on GaN are 2.3 eV for holes and 0.1 for electrons, against a measured 1.2 and 2.8 (Supardan and colleagues, 2019)."], "quench_ps": 14.1, "partly_crystallised": false, "density_g_cm3": 7.451, "optical_permittivity_zz": 4.678, "gap_ev": {"r2scan": 3.372, "hse06": 4.286, "dielectric_dependent_pbe0": 4.742, "dielectric_dependent_pbe0_with_vibrations": 4.361}, "cations": {"Ta": {"anions_around": 5.423, "median_bond_angstrom": 1.975}, "Zn": {"anions_around": 4.0, "median_bond_angstrom": 2.005}}, "largest_force_left_ev_angstrom": 0.091, "structure_from_learned_potential": {"lattice_angstrom": [[11.265, 0.0, 0.0], [0.0, 11.265, 0.0], [0.0, 0.0, 11.265]], "sites_fractional": [["O", 0.6697, 0.8447, 0.0715], ["Zn", 0.6974, 0.939, 0.719], ["O", 0.8383, 0.1563, 0.4683], ["O", 0.6043, 0.3101, 0.5246], ["Ta", 0.2309, 0.5379, 0.9132], ["Ta", 0.8696, 0.7379, 0.2985], ["Ta", 0.6397, 0.884, 0.4513], ["Ta", 0.8615, 0.0634, 0.3388], ["Ta", 0.2193, 0.0382, 0.8757], ["Ta", 0.2186, 0.7527, 0.6956], ["O", 0.73, 0.2918, 0.9348], ["O", 0.0707, 0.9838, 0.8536], ["O", 0.9821, 0.4534, 0.8251], ["O", 0.8733, 0.6462, 0.725], ["O", 0.8054, 0.0367, 0.979], ["O", 0.6075, 0.0226, 0.5828], ["O", 0.2067, 0.1052, 0.0243], ["Ta", 0.0696, 0.3106, 0.8256], ["O", 0.2121, 0.4462, 0.2325], ["O", 0.8084, 0.6255, 0.9618], ["O", 0.1434, 0.8171, 0.5588], ["N", 0.0923, 0.0573, 0.554], ["O", 0.718, 0.7606, 0.3655], ["Ta", 0.3217, 0.816, 0.2131], ["O", 0.1079, 0.6597, 0.7749], ["N", 0.4719, 0.3149, 0.9449], ["O", 0.9863, 0.777, 0.9456], ["O", 0.4277, 0.4902, 0.5107], ["O", 0.3129, 0.684, 0.8602], ["N", 0.8298, 0.1312, 0.1893], ["O", 0.4303, 0.9422, 0.2531], ["O", 0.0412, 0.0761, 0.3283], ["Ta", 0.9459, 0.6178, 0.8628], ["Zn", 0.928, 0.1325, 0.614], ["Zn", 0.2884, 0.3213, 0.3312], ["O", 0.332, 0.6663, 0.609], ["O", 0.1619, 0.5404, 0.4996], ["N", 0.25, 0.4421, 0.759], ["O", 0.543, 0.594, 0.349], ["Zn", 0.9083, 0.2275, 0.0751], ["O", 0.3483, 0.0833, 0.5741], ["Ta", 0.6078, 0.418, 0.9258], ["O", 0.0915, 0.5766, 0.0107], ["O", 0.2078, 0.9206, 0.3122], ["N", 0.3018, 0.1673, 0.2422], ["O", 0.9343, 0.8931, 0.4043], ["O", 0.1555, 0.3683, 0.9693], ["Zn", 0.7696, 0.4523, 0.1553], ["Ta", 0.0521, 0.8091, 0.0986], ["O", 0.9131, 0.4077, 0.0806], ["Zn", 0.362, 0.311, 0.8131], ["Ta", 0.8697, 0.4786, 0.3955], ["Ta", 0.095, 0.934, 0.439], ["N", 0.2268, 0.1849, 0.7853], ["O", 0.9997, 0.4468, 0.3009], ["Ta", 0.4215, 0.6667, 0.4447], ["Zn", 0.1564, 0.5864, 0.3306], ["O", 0.5301, 0.8105, 0.8639], ["Ta", 0.2031, 0.1744, 0.6059], ["N", 0.3061, 0.6857, 0.3216], ["N", 0.5705, 0.1036, 0.1139], ["Ta", 0.4583, 0.1035, 0.2479], ["Zn", 0.5073, 0.1379, 0.9529], ["O", 0.6713, 0.4421, 0.7594], ["N", 0.2561, 0.3061, 0.5069], ["O", 0.5096, 0.1507, 0.3969], ["Ta", 0.7285, 0.3796, 0.6203], ["Ta", 0.7729, 0.1506, 0.8498], ["O", 0.8528, 0.0331, 0.7396], ["O", 0.8829, 0.3996, 0.5435], ["Ta", 0.6721, 0.7364, 0.9439], ["O", 0.3413, 0.5117, 0.0239], ["O", 0.6188, 0.4457, 0.09], ["Ta", 0.5789, 0.4342, 0.3878], ["Ta", 0.0763, 0.4138, 0.131], ["O", 0.4736, 0.2436, 0.6991], ["Ta", 0.1473, 0.1065, 0.1866], ["Ta", 0.7108, 0.0074, 0.1335], ["Ta", 0.5024, 0.1515, 0.5692], ["O", 0.8302, 0.5949, 0.2341], ["O", 0.7908, 0.2437, 0.7002], ["N", 0.0696, 0.2481, 0.1569], ["O", 0.0513, 0.2645, 0.6628], ["Ta", 0.274, 0.4602, 0.583], ["O", 0.8789, 0.8387, 0.1661], ["N", 0.2249, 0.8171, 0.0706], ["Zn", 0.9111, 0.9249, 0.8734], ["N", 0.7299, 0.403, 0.322], ["N", 0.4872, 0.8177, 0.4598], ["O", 0.908, 0.6392, 0.4485], ["O", 0.2748, 0.8871, 0.7801], ["Ta", 0.3865, 0.8198, 0.943], ["O", 0.4441, 0.7714, 0.0918], ["O", 0.3861, 0.9918, 0.9409], ["O", 0.7268, 0.829, 0.5849], ["O", 0.582, 0.5907, 0.9155], ["Zn", 0.7902, 0.6714, 0.5806], ["O", 0.4647, 0.3646, 0.281], ["O", 0.0515, 0.7137, 0.2472], ["Zn", 0.442, 0.4018, 0.111], ["O", 0.9577, 0.2149, 0.8987], ["O", 0.6228, 0.0865, 0.8292], ["O", 0.6962, 0.5263, 0.5243], ["O", 0.7596, 0.8277, 0.8382], ["O", 0.0531, 0.9707, 0.12], ["N", 0.7014, 0.9828, 0.3125]]}, "structure_after_r2scan": {"lattice_angstrom": [[11.305, -0.153, 0.448], [-0.153, 11.438, -0.353], [0.448, -0.353, 11.233]], "sites_fractional": [["O", 0.6863, 0.8666, 0.0913], ["Zn", 0.6283, 0.8905, 0.7449], ["O", 0.8662, 0.1517, 0.468], ["O", 0.6046, 0.3023, 0.5302], ["Ta", 0.1928, 0.5631, 0.8721], ["Ta", 0.8862, 0.7294, 0.3107], ["Ta", 0.633, 0.8839, 0.4471], ["Ta", 0.8789, 0.0488, 0.3397], ["Ta", 0.2099, 0.0328, 0.8663], ["Ta", 0.2047, 0.7614, 0.6643], ["O", 0.6828, 0.2756, 0.918], ["O", 0.0549, 0.0169, 0.8936], ["O", 0.003, 0.4785, 0.8381], ["O", 0.8637, 0.6524, 0.7261], ["O", 0.7899, 0.0575, 0.98], ["O", 0.6014, 0.0129, 0.5793], ["O", 0.2545, 0.1086, 0.0133], ["Ta", 0.0678, 0.3197, 0.8239], ["O", 0.2357, 0.437, 0.2117], ["O", 0.7905, 0.6398, 0.9696], ["O", 0.1156, 0.8013, 0.5375], ["N", 0.1055, 0.0544, 0.5502], ["O", 0.7316, 0.764, 0.3723], ["Ta", 0.3632, 0.8067, 0.2264], ["O", 0.0995, 0.6602, 0.7582], ["N", 0.4463, 0.3582, 0.962], ["O", 0.9813, 0.7951, 0.9348], ["O", 0.4322, 0.4982, 0.5166], ["O", 0.2936, 0.699, 0.8127], ["N", 0.8559, 0.1135, 0.1918], ["O", 0.4373, 0.9661, 0.2207], ["O", 0.0597, 0.0482, 0.3112], ["Ta", 0.9307, 0.6401, 0.8639], ["Zn", 0.938, 0.1231, 0.6141], ["Zn", 0.2946, 0.3262, 0.3273], ["O", 0.3449, 0.71, 0.5812], ["O", 0.1751, 0.5461, 0.5027], ["N", 0.2414, 0.4386, 0.7483], ["O", 0.5621, 0.5716, 0.3428], ["Zn", 0.9179, 0.2024, 0.063], ["O", 0.3522, 0.0966, 0.599], ["Ta", 0.6014, 0.4408, 0.9275], ["O", 0.0753, 0.626, 0.0012], ["O", 0.2416, 0.8991, 0.3371], ["N", 0.2956, 0.1677, 0.2497], ["O", 0.9344, 0.8908, 0.4084], ["O", 0.1567, 0.4014, 0.9731], ["Zn", 0.7749, 0.4474, 0.1602], ["Ta", 0.068, 0.7844, 0.0952], ["O", 0.9231, 0.392, 0.0916], ["Zn", 0.3531, 0.3022, 0.8274], ["Ta", 0.8715, 0.477, 0.4007], ["Ta", 0.1029, 0.9274, 0.4321], ["N", 0.212, 0.1941, 0.7926], ["O", 0.0195, 0.4489, 0.3094], ["Ta", 0.4361, 0.6633, 0.4278], ["Zn", 0.1646, 0.5906, 0.3333], ["O", 0.5258, 0.8091, 0.8759], ["Ta", 0.2056, 0.1776, 0.6084], ["N", 0.327, 0.6601, 0.3129], ["N", 0.5877, 0.1401, 0.1381], ["Ta", 0.4571, 0.124, 0.2619], ["Zn", 0.534, 0.2352, 0.0264], ["O", 0.694, 0.449, 0.7671], ["N", 0.2565, 0.3027, 0.5024], ["O", 0.4993, 0.1277, 0.4166], ["Ta", 0.7336, 0.3689, 0.6238], ["Ta", 0.7465, 0.1331, 0.8373], ["O", 0.8653, 0.0377, 0.7435], ["O", 0.8865, 0.3954, 0.5426], ["Ta", 0.6544, 0.7514, 0.968], ["O", 0.3175, 0.5847, 0.9773], ["O", 0.6412, 0.4543, 0.0802], ["Ta", 0.5891, 0.4215, 0.3953], ["Ta", 0.077, 0.3903, 0.1398], ["O", 0.4875, 0.2441, 0.7251], ["Ta", 0.1677, 0.0976, 0.1668], ["Ta", 0.7112, 0.0268, 0.1477], ["Ta", 0.5134, 0.1502, 0.5864], ["O", 0.8457, 0.5829, 0.2467], ["O", 0.7664, 0.2276, 0.6893], ["N", 0.0776, 0.2303, 0.1444], ["O", 0.0476, 0.2674, 0.665], ["Ta", 0.2752, 0.4561, 0.5757], ["O", 0.9092, 0.8181, 0.1718], ["N", 0.2527, 0.7812, 0.1059], ["Zn", 0.8999, 0.933, 0.8772], ["N", 0.7441, 0.3882, 0.3231], ["N", 0.4916, 0.8185, 0.3915], ["O", 0.9029, 0.6381, 0.4594], ["O", 0.2203, 0.9129, 0.7251], ["Ta", 0.37, 0.7657, 0.9554], ["O", 0.4799, 0.7568, 0.0915], ["O", 0.3166, 0.91, 0.9187], ["O", 0.6655, 0.8014, 0.5942], ["O", 0.5686, 0.5999, 0.9207], ["Zn", 0.7691, 0.6708, 0.5943], ["O", 0.4797, 0.3274, 0.3104], ["O", 0.066, 0.7094, 0.2584], ["Zn", 0.3442, 0.4506, 0.0725], ["O", 0.9454, 0.2372, 0.8956], ["O", 0.6114, 0.0493, 0.8168], ["O", 0.7002, 0.5119, 0.5258], ["O", 0.7478, 0.8317, 0.8546], ["O", 0.1042, 0.9445, 0.1021], ["N", 0.7108, 0.9856, 0.323]]}, "run_times": ["r²SCAN and HSE06 on the channel's crystal in our DFT code (4 atoms): 11 s on 16 vCPUs (Intel Xeon).", "melt, quench and vibrations of the glass with PET-MAD, 6 runs (106 atoms): 2,419 to 3,362 s each on 4 vCPUs (AMD EPYC).", "r²SCAN relaxation of the glass in our DFT code, 6 runs (106 atoms): 447 to 1,446 s each on 16 vCPUs (Intel Xeon).", "levels of the glass in our DFT code, once with HSE06 and twice with dielectric-dependent PBE0, 6 runs (106 atoms): 379 to 686 s each on 16 vCPUs (Intel Xeon).", "melt and quench of the insulator on the channel with PET-MAD, 10 runs (291 atoms): 920 to 1,784 s each on 16 vCPUs (AMD EPYC, Intel Xeon).", "r²SCAN relaxation of the stack in our DFT code, 10 runs (381 atoms): 364 to 1,590 s each on 16 vCPUs (Intel Xeon)."]}